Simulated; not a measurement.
{"formula": "Tl3VSe4", "space_group": "I-43m", "property": "Seebeck coefficient against doping and temperature", "of": {"carriers": "holes"}, "method": {"name": "Boltzmann equation at a constant relaxation time, on HSE06's bands with spin–orbit coupling, as our own script fitted them to its levels and r²SCAN's", "program": "The DFT code and BoltzTraP2 26.3.1", "known_error": "In our only tests with gaps over 1 eV in r²SCAN, on three oxides and TiCoSb, whose gaps reach 2.2 eV, it fell short of all 14 measured coefficients, typically by a third."}, "notes": ["BoltzTraP2 interpolated the bands from 140 k-points that symmetry leaves distinct, and misses further points near the edges by about 1 meV.", "Each mass is that of one parabolic band with as many holes and the same conductivity or Seebeck coefficient.", "While one sign of carrier conducts, the coefficient depends on how the relaxation time changes with energy, and not on its length. The second set of values has scattering in proportion to the density of states, which in doped crystals missed measurements by more, nearly always falling short, and sometimes had the wrong sign.", "Doping only moves the Fermi level in the static crystal's bands, which is crude at 10²¹ per cm³. Phonon drag and polarons are left out, and whether the crystal can be so doped or so heated isn't calculated.", "The remaining notes are on the crystal's structure and ground state.", "The gap in r²SCAN+rVV10 is typically 20 to 30% too narrow, by our tests."], "caution": "Some of these results are doubtful; see the notes after them.", "values": {"net_doping_per_cm3": [1e+18, 1e+19, 1e+20, 1e+21], "seebeck_coefficient_microvolt_per_K": {"300 K": [721, 522, 325, 134], "600 K": [780, 582, 384, 186], "900 K": [815, 617, 418, 221]}, "seebeck_coefficient_with_scattering_by_density_of_states_microvolt_per_K": {"300 K": [683, 485, 292, 124], "600 K": [763, 565, 367, 174], "900 K": [798, 600, 401, 204]}, "conductivity_over_relaxation_time_1e18_per_ohm_m_s": {"300 K": [0.021, 0.21, 2.1, 20], "600 K": [0.018, 0.18, 1.8, 17], "900 K": [0.016, 0.16, 1.6, 15]}, "fermi_level_below_the_valence_band_top_eV": {"300 K": [-0.15, -0.09, -0.03, 0.05], "600 K": [-0.36, -0.24, -0.12, 0.02], "900 K": [-0.58, -0.4, -0.22, -0.03]}, "conductivity_mass_in_electron_masses": {"300 K": [1.3, 1.3, 1.3, 1.4], "600 K": [1.5, 1.5, 1.6, 1.6], "900 K": [1.8, 1.8, 1.8, 1.9]}, "seebeck_mass_in_electron_masses": {"300 K": [5.8, 5.8, 5.8, 5.2], "600 K": [4.6, 4.6, 4.6, 4.3], "900 K": [4.0, 4.0, 4.0, 3.8]}, "highest_power_factor_over_relaxation_time_1e10_W_per_m_K2_s": {"300 K": 37, "600 K": 60, "900 K": 74}, "doping_at_that_power_factor_per_cm3": {"300 K": 6e+20, "600 K": 1e+21, "900 K": 1e+21}, "seebeck_coefficient_at_that_power_factor_microvolt_per_K": {"300 K": 171, "600 K": 186, "900 K": 221}, "gap_of_these_bands_eV": 2.22}, "structure": {"cell": {"a": 7.729}, "sites": [["Tl", "6b", 0, 0.5, 0.5], ["V", "2a", 0, 0, 0], ["Se", "8c", 0.1703, 0.1703, 0.1703]], "relaxed_in": "r²SCAN+rVV10", "starting_structure": "a calculated one from the Materials Project"}, "ground_state": {"method": "r²SCAN+rVV10", "program": "dft", "energy_above_hull_meV_per_atom": 0, "magnetic_order": "none"}, "notes_on_the_results": {"notes": ["The bands are r²SCAN's, corrected by a fit to HSE06's own levels at 46 k-points. Near the edges the fit misses a point that is left out of it by about 12 meV, on average.", "The bands have a gap of 2.22 eV, against a gap of 1.74 eV in r²SCAN with spin–orbit coupling.", "Within 0.3 eV of their top, the valence bands have maxima at H (one valley, shared by 2 bands), at N (6 valleys, 0.01 eV lower), at a point near k = (0.86, 0.13, 0.13) (one valley, in one spin–orbit branch, 0.21 eV lower), at H (one valley, in one spin–orbit branch, 0.21 eV lower) and further off at other points. Here k is in the reciprocal axes of the conventional cell. Near the conduction band's bottom the fit misses one of HSE06's own levels by 57 meV. Valleys with a barrier of under 15 meV between them count as one. Where the coupling parts the spins, a valley that is named for a point may lie beside it.", "The highest power factor is sought among the dopings of 10¹⁷ to 10²¹ per cm³ that give the coefficient the carriers' own sign, and leave the Fermi level within 0.5 eV of the gap. At 600 and 900 K it is still rising at one of those limits."]}, "run_times": {"this_property": ["r²SCAN single point, 2 runs (8 atoms): 6 s (4×4×4 k-mesh) and 10 s (6×6×6 k-mesh) on 4 vCPUs (AMD EPYC).", "r²SCAN single point with band energies, 2 runs (8 atoms, 4×4×4 k-mesh): 10 s (bands at 19 k-points) and 11 s (bands at 7 k-points) on 4 vCPUs (AMD EPYC).", "r²SCAN+SOC single point with band energies, 3 runs (8 atoms, 4×4×4 k-mesh): from 17 s (bands at 16 k-points) to 29 s (bands at 84 k-points) on 16 vCPUs, summing to 65 s.", "r²SCAN+SOC single point with band energies, 2 runs (8 atoms, 4×4×4 k-mesh, bands at 4 k-points): 24 to 29 s each on 4 vCPUs (Intel Xeon).", "Gaussian-process model of a hybrid's correction to the bands, 4 runs: 2 to 3 s each on 4 vCPUs (AMD EPYC), summing to 11 s.", "HSE06+SOC single point with band energies, 3 runs (8 atoms, 3×3×3 k-mesh, light settings): from 90 s (bands at 12 k-points) to 2.5 min (bands at 18 k-points) on 16 vCPUs, summing to 6.4 min.", "BoltzTraP2, band interpolation and Boltzmann transport (8 atoms, 24 bands, 140 irreducible k-points): 10 s on 4 vCPUs (AMD EPYC).", "BoltzTraP2, band interpolation and search for valleys (8 atoms, 24 bands, 140 irreducible k-points): 4 s on 4 vCPUs (AMD EPYC).", "Together these used 2.1 vCPU-hours."]}}